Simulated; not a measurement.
{"formula": "La2BiCuS5", "space_group": "Pnma", "property": "phonon spectrum", "method": {"name": "harmonic phonons by finite displacements in r²SCAN", "program": "The DFT code for the forces and phonopy 4.13 for the interpolation, with our own scripts for the force constants and sums", "known_error": "In our tests of r²SCAN on insulators without moments, the highest optical frequency at Γ, without any longitudinal shift, was typically 1.3% from the measured one (91 crystals) and the entropy at 298 K 1.2% (62), with nine in ten within about 6 and 4%, but one soft polar mode was 30% too low."}, "notes": ["The force constants are from frozen waves at 8 distinct wavevectors, on a superlattice that is at least 7 Å across.", "The LO–TO splitting is from Born charges and ε∞ found by perturbation theory with r²SCAN.", "On a superlattice under 10 Å across the displacements may be off by 5% or more, since it has few of the long waves on which they rest.", "The sums over the modes are given whether or not the crystal survives to each temperature, and leave out anharmonicity and thermal expansion.", "An instability between the calculated wavevectors could be missed, as could a weak one to a uniform strain.", "The Debye temperature is that of a Debye spectrum with the same mean frequency, and can lie far from the usual one, which rests on the sound waves.", "The dispersion's lines are in the reciprocal axes of the conventional cell, and run from Γ up to the wave that doubles the primitive cell. A point with * is interpolated, which is least sure for the lowest branches, and can make a real mode imaginary. At ζ = 0 the longitudinal modes have their shift for that direction. On a superlattice under 10 Å across, a low mode with * can be off by half or more, as one was in our test of HfVGe. Only the lowest and the highest modes are listed, and … stands for the rest.", "Wavevectors q are in the reciprocal axes of the conventional cell.", "The vibrations are calculated without spin–orbit coupling, which can shift them with such heavy atoms.", "The remaining notes are on the crystal's structure and ground state.", "r²SCAN puts Cu's and Ag's filled d levels too high, so such a compound's gap is typically 0.6 to 1.1 eV too narrow, and can close."], "structure": {"cell": {"a": 12.06, "b": 3.998, "c": 17.075}, "sites": [["La", "4c", 0.0352, 0.25, 0.1733], ["La", "4c", 0.3741, 0.25, 0.0971], ["Bi", "4c", 0.2996, 0.25, 0.8629], ["Cu", "4c", 0.4099, 0.25, 0.4972], ["S", "4c", 0.0102, 0.25, 0.7017], ["S", "4c", 0.0854, 0.25, 0.9262], ["S", "4c", 0.106, 0.25, 0.4687], ["S", "4c", 0.2624, 0.25, 0.2655], ["S", "4c", 0.3087, 0.25, 0.6095]], "relaxed_in": "r²SCAN", "starting_structure": "a calculated one from the Materials Project"}, "values": {"has_imaginary_modes": false, "highest_frequency_cm-1": 323, "optical_frequencies_at_gamma_cm-1": [32, 37, 40, 41, 42, 43, 46, 47, 50, 52, 52, 52, 52, 58, 60, 61, 61, 66, 67, 70, 73, 73, 74, 75, 76, 80, 83, 83, 86, 89, 90, 91, 92, 93, 98, 100, 102, 114, 119, 123, 125, 125, 129, 131, 132, 141, 142, 143, 147, 158, 163, 164, 166, 171, 175, 180, 184, 186, 189, 189, 190, 190, 193, 193, 195, 197, 198, 198, 200, 200, 203, 205, 217, 217, 218, 226, 227, 229, 231, 234, 237, 243, 243, 244, 244, 247, 248, 252, 258, 261, 261, 262, 269, 271, 274, 276, 281, 282, 288, 293, 299, 314, 317, 318, 323], "frequencies_at_zone_boundary_cm-1": {"q = (0, 0, 1/2)": [22, 22, 24, 24, 41, 41, 42, 42, 46, 46, 46, 46, 52, 52, 54, 54, 55, 55, 61, 61, 61, 61, 69, 69, 73, 73, 75, 75, 82, 82, 83, 83, 89, 89, 90, 90, 100, 100, 111, 111, 115, 115, 123, 123, 127, 127, 130, 130, 141, 141, 148, 148, 161, 161, 166, 166, 179, 179, 183, 183, 184, 184, 189, 189, 190, 190, 195, 195, 201, 201, 202, 202, 203, 203, 215, 215, 225, 225, 226, 226, 231, 231, 242, 242, 244, 244, 247, 247, 248, 248, 255, 255, 260, 260, 271, 271, 274, 274, 277, 277, 291, 291, 297, 297, 314, 314, 321, 321], "q = (1/2, 0, 0)": [28, 28, 30, 30, 38, 38, 40, 40, 45, 45, 45, 45, 51, 51, 54, 54, 59, 59, 63, 63, 65, 65, 68, 68, 70, 70, 75, 75, 86, 86, 87, 87, 89, 89, 90, 90, 96, 96, 102, 102, 118, 118, 123, 123, 126, 126, 133, 133, 142, 142, 144, 144, 161, 161, 169, 169, 183, 183, 184, 184, 185, 185, 189, 189, 191, 191, 194, 194, 194, 194, 202, 202, 205, 205, 216, 216, 222, 222, 226, 226, 234, 234, 242, 242, 243, 243, 245, 245, 247, 247, 256, 256, 265, 265, 271, 271, 273, 273, 276, 276, 290, 290, 296, 296, 316, 316, 320, 320], "q = (1/2, 0, 1/2)": [32, 32, 34, 34, 36, 36, 36, 36, 44, 44, 51, 51, 52, 52, 52, 52, 62, 62, 63, 63, 68, 68, 69, 69, 70, 70, 70, 70, 77, 77, 86, 86, 87, 87, 89, 89, 96, 96, 112, 112, 117, 117, 118, 118, 130, 130, 132, 132, 142, 142, 146, 146, 162, 162, 170, 170, 180, 180, 183, 183, 187, 187, 189, 189, 190, 190, 191, 191, 194, 194, 202, 202, 210, 210, 210, 210, 224, 224, 226, 226, 232, 232, 242, 242, 245, 245, 246, 246, 247, 247, 258, 258, 261, 261, 270, 270, 274, 274, 281, 281, 289, 289, 296, 296, 317, 317, 318, 318], "q = (0, 1/2, 1/2)": [51, 51, 52, 52, 56, 56, 57, 57, 68, 68, 69, 69, 74, 74, 75, 75, 76, 76, 82, 82, 84, 84, 86, 86, 88, 88, 89, 89, 99, 99, 99, 99, 102, 102, 104, 104, 109, 109, 111, 111, 125, 125, 128, 128, 133, 133, 144, 144, 148, 148, 150, 150, 162, 162, 166, 166, 177, 177, 178, 178, 191, 191, 198, 198, 202, 202, 204, 204, 208, 208, 213, 213, 215, 215, 220, 220, 224, 224, 228, 228, 232, 232, 235, 235, 237, 237, 240, 240, 248, 248, 254, 254, 260, 260, 266, 266, 266, 266, 276, 276, 290, 290, 291, 291, 302, 302, 304, 304], "q = (0, 1/2, 0)": [51, 51, 51, 51, 56, 56, 57, 57, 68, 68, 69, 69, 74, 74, 75, 75, 76, 76, 82, 82, 84, 84, 86, 86, 88, 88, 88, 88, 99, 99, 100, 100, 100, 100, 104, 104, 108, 108, 112, 112, 126, 126, 128, 128, 131, 131, 145, 145, 149, 149, 150, 150, 161, 161, 166, 166, 177, 177, 178, 178, 193, 193, 194, 194, 204, 204, 206, 206, 210, 210, 212, 212, 214, 214, 217, 217, 226, 226, 230, 230, 233, 233, 235, 235, 236, 236, 238, 238, 248, 248, 256, 256, 260, 260, 261, 261, 271, 271, 274, 274, 291, 291, 291, 291, 302, 302, 304, 304], "q = (1/2, 1/2, 1/2)": [51, 51, 51, 51, 56, 56, 56, 56, 68, 68, 68, 68, 75, 75, 75, 75, 80, 80, 80, 80, 84, 84, 84, 84, 89, 89, 89, 89, 99, 99, 99, 99, 104, 104, 104, 104, 110, 110, 110, 110, 126, 126, 126, 126, 138, 138, 138, 138, 152, 152, 152, 152, 161, 161, 161, 161, 178, 178, 178, 178, 192, 192, 192, 192, 207, 207, 207, 207, 212, 212, 212, 212, 218, 218, 218, 218, 228, 228, 228, 228, 233, 233, 233, 233, 238, 238, 238, 238, 251, 251, 251, 251, 261, 261, 261, 261, 272, 272, 272, 272, 291, 291, 291, 291, 304, 304, 304, 304], "q = (1/2, 1/2, 0)": [51, 51, 51, 51, 56, 56, 56, 56, 68, 68, 68, 68, 76, 76, 76, 76, 79, 79, 79, 79, 85, 85, 85, 85, 88, 88, 88, 88, 100, 100, 100, 100, 103, 103, 103, 103, 110, 110, 110, 110, 127, 127, 127, 127, 138, 138, 138, 138, 152, 152, 152, 152, 161, 161, 161, 161, 178, 178, 178, 178, 193, 193, 193, 193, 206, 206, 206, 206, 213, 213, 213, 213, 216, 216, 216, 216, 228, 228, 228, 228, 232, 232, 232, 232, 240, 240, 240, 240, 251, 251, 251, 251, 259, 259, 259, 259, 272, 272, 272, 272, 291, 291, 291, 291, 304, 304, 304, 304]}, "dispersion_cm-1": {"(ζ, 0, 0)": {"ζ = 0": [0, 0, 0, 32, 37, 40, 41, 42, 43, 46, 47, 50, 52, 52, 52, 52, 58, "…", 299, 317, 317, 318, 323], "ζ = 1/4*": [15, 16, 27, 34, 37, 38, 38, 42, 44, 45, 46, 48, 50, 51, 52, "…", 298, 316, 317, 318, 322], "ζ = 1/2": [28, 28, 30, 30, 38, 38, 41, 41, 45, 45, 45, 45, 51, 51, 54, 54, 59, 59, 63, 63, 65, 65, 68, 68, 70, 70, 75, 75, 85, 85, "…", 276, 276, 290, 290, 296, 296, 316, 316, 320, 320]}, "(0, ζ, 0)": {"ζ = 0": [0, 0, 0, 32, 37, 40, 41, 42, 43, 46, 47, 50, 52, 52, 52, 56, 58, "…", 299, 314, 317, 318, 323], "ζ = 1/4*": [40, 40, 46, 50, 52, 53, 56, 56, 58, 62, 63, 67, 70, 70, 70, 72, "…", 287, 306, 307, 308, 309], "ζ = 1/2": [51, 51, 51, 51, 56, 56, 57, 57, 68, 68, 69, 69, 74, 74, 75, 75, 77, 77, 82, 82, 84, 84, 86, 86, 88, 88, 88, 88, 99, 99, "…", 274, 274, 291, 291, 291, 291, 302, 302, 304, 304]}, "(0, 0, ζ)": {"ζ = 0": [0, 0, 0, 32, 37, 40, 41, 42, 43, 46, 47, 50, 52, 52, 52, 52, 58, "…", 299, 314, 317, 318, 323], "ζ = 1/4*": [11, 13, 22, 31, 31, 40, 42, 42, 46, 46, 46, 51, 52, 52, 52, "…", 299, 314, 316, 319, 322], "ζ = 1/2": [22, 22, 24, 24, 41, 41, 42, 42, 46, 46, 46, 46, 52, 52, 54, 54, 55, 55, 61, 61, 61, 61, 69, 69, 73, 73, 75, 75, 82, 82, 83, 83, "…", 277, 277, 291, 291, 297, 297, 314, 314, 321, 321]}}, "density_of_states": {"bin_width_cm-1": 20, "percent_of_modes": [0, 1, 9, 11, 10, 7, 7, 3, 4, 7, 9, 9, 7, 7, 3, 4, 0]}, "mean_frequency_cm-1": 163, "mean_frequency_by_element_cm-1": {"La": 105, "Bi": 82, "Cu": 102, "S": 215}, "debye_temperature_of_the_mean_frequency_K": 313, "widest_gap_cm-1": 0, "zero_point_energy_meV_per_atom": 30.3, "vibrational_free_energy_meV_per_atom": {"50 K": 30, "100 K": 25, "200 K": 4, "298 K": -28, "600 K": -168, "1000 K": -413}, "vibrational_entropy_J_per_K_mol_atoms": {"50 K": 4.7, "100 K": 13.0, "200 K": 26.4, "298 K": 35.4, "600 K": 52.3, "1000 K": 64.9}, "isochoric_heat_capacity_J_per_K_mol_atoms": {"50 K": 8.2, "100 K": 16.0, "200 K": 21.8, "298 K": 23.4, "600 K": 24.6, "1000 K": 24.8}, "isochoric_specific_heat_at_298_K_J_per_g_K": 0.297, "mean_on_site_force_constant_N_per_m": {"La": 105, "Bi": 109, "Cu": 53, "S": 94}, "rms_displacement_along_one_axis_at_298_K_Å": {"La": 0.09, "Bi": 0.098, "Cu": 0.144, "S": 0.097}, "rms_displacement_along_one_axis_at_0_K_Å": {"La": 0.037, "Bi": 0.035, "Cu": 0.057, "S": 0.053}, "rms_displacement_by_axis_at_298_K_Å": {"La": {"a": 0.102, "b": 0.075, "c": 0.093}, "Bi": {"a": 0.098, "b": 0.092, "c": 0.103}, "Cu": {"a": 0.167, "b": 0.145, "c": 0.116}, "S": {"a": 0.104, "b": 0.09, "c": 0.097}}}, "ground_state": {"method": "r²SCAN", "program": "dft", "energy_above_hull_meV_per_atom": 0, "magnetic_order": "none"}, "notes_on_the_results": {"notes": ["The optical frequencies at Γ are without the shift of the longitudinal modes, which takes none above the highest.", "The zone's boundary is listed only where a wave doubles the cell. The softest mode there has 40% of its kinetic energy on La, 30% on Bi, 20% on S and 10% on Cu, and moves the atoms mostly along a.", "The spectrum has no gap wider than 6 cm⁻¹."]}, "run_times": {"this_property": ["r²SCAN single point, 149 runs: from 35 s (36 atoms, 48 k-points) to 3.9 min (72 atoms, 24 k-points) on 16 vCPUs, summing to 6.2 h.", "r²SCAN DFPT permittivity and Born charges with their ground state (36 atoms, 32 k-points, further k-points of its own for the field's response): 2.8 min on 16 vCPUs (AMD EPYC).", "phonopy, phonon spectrum and thermal properties from given force constants (36 atoms): 6 s on 4 vCPUs (AMD EPYC).", "phonopy, phonon density of states from given force constants (36 atoms): 2 s on 4 vCPUs (AMD EPYC).", "phonopy, phonon dispersion from given force constants (36 atoms): 2 s on 4 vCPUs (AMD EPYC).", "Together these used 100 vCPU-hours."]}}